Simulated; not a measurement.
{"formula": "ZnSb2O(PO4)2", "space_group": "P2_12_12_1", "property": "Mössbauer parameters", "of": {"nucleus": "121Sb"}, "method": {"name": "r²SCAN", "program": "dft", "known_error": "In our tests its isomer shifts missed 16 measured ones by 0.5 mm/s on average, and its quadrupole couplings missed 83 measured ones of various elements, three of them Sb's, by 10% in the median."}, "notes": ["The parameters are for atoms at rest. Velocities are for the γ ray of 37.13 keV. The coupling is eQVzz, for the ground level's tabulated quadrupole moment Q of −543 mb (Stone, IAEA, INDC(NDS)-0833, 2021). A site's number counts its element's sites in the structure's order.", "The isomer shift is against InSb, from the density at the nucleus by a straight line that is fitted to the measured shifts of 16 sites. In our tests that line put InSb itself at +0.47 mm/s, and not at zero. How well it ranks similar crystals hasn't been tested.", "Spin–orbit coupling is left out, which can move the gradients at and beside Sb. In our tests it moved some heavy elements' by next to nothing, and Bi's in Bi₂Se₃ by over half.", "The remaining notes are on the crystal's structure and ground state.", "The gap in r²SCAN is typically 20 to 30% too narrow, by our tests."], "caution": "The crystal's structure or ground state is in some doubt; see the notes after the results.", "values": {"sites": {"Sb1": {"isomer_shift_mm_per_s": -4.75, "quadrupole_coupling_mm_per_s": 17.96, "Vzz_1e21_V_per_m2": -41.0, "asymmetry": 0.32, "Vzz_axis": "at 48° to its shortest bond (to O)"}, "Sb2": {"isomer_shift_mm_per_s": -5.18, "quadrupole_coupling_mm_per_s": 17.21, "Vzz_1e21_V_per_m2": -39.3, "asymmetry": 0.07, "Vzz_axis": "at 40° to its shortest bond (to O)"}}, "mean_isomer_shift_mm_per_s": -4.97}, "structure": {"cell": {"a": 6.509, "b": 6.843, "c": 18.479}, "sites": [["Zn", "4a", 0.0952, 0.0378, 0.0228], ["Sb", "4a", 0.0327, 0.6833, 0.1482], ["Sb", "4a", -0.0768, 0.455, 0.8318], ["P", "4a", 0.1161, 0.49, -0.0034], ["P", "4a", 0.0262, 0.9312, 0.8417], ["O", "4a", 0.0757, 0.7093, 0.8331], ["O", "4a", 0.1138, 0.3189, 0.0486], ["O", "4a", 0.1088, 0.6845, 0.0437], ["O", "4a", 0.0898, 0.0037, 0.9152], ["O", "4a", -0.1429, 0.4483, 0.3485], ["O", "4a", 0.2075, 0.4579, 0.6753], ["O", "4a", 0.0851, -0.0059, 0.5492], ["O", "4a", 0.3591, -0.0376, 0.2808], ["O", "4a", 0.3023, 0.5034, 0.9475]], "relaxed_in": "r²SCAN", "starting_structure": "a calculated one from the Materials Project"}, "ground_state": {"method": "r²SCAN", "program": "dft", "energy_above_hull_meV_per_atom": 43, "magnetic_order": "none"}, "notes_on_the_results": {"notes": ["By Löwdin's projections, Sb1's valence shell holds 1.73 s and 1.73 p electrons, of which the p orbital along the axis of Vzz holds 0.82 electrons, and the two across it 0.46 each on average; Sb2's valence shell holds 1.74 s and 1.74 p electrons, of which the p orbital along the axis of Vzz holds 0.81 electrons, and the two across it 0.47 each on average. These counts move charge from anions to cations, so they compare only between sites with like neighbours, and to about 0.03 electron. In our tests such counts followed large changes of a gradient, but not always those of about 10%. In a few test crystals an s electron was worth about −19 mm/s of shift, and a p electron +1.", "The remaining notes are on the crystal's structure and ground state.", "The crystal's relaxation moved far from the starting structure."]}, "run_times": {"this_property": ["r²SCAN single point with electric field gradients (56 atoms, 50 k-points): 89 s on 16 vCPUs (Intel Xeon).", "r²SCAN single point (56 atoms, 50 k-points): 1.7 min on 16 vCPUs (AMD EPYC).", "Together these used 51 vCPU-minutes."]}}